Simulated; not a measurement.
{"formula": "PtSnF6", "space_group": "C2/m", "property": "lattice thermal conductivity", "of": {"temperature_K": 300}, "method": {"name": "the phonons' Boltzmann equation with three-phonon, four-phonon and isotope scattering, and wave-like tunnelling between branches, on forces from r²SCAN+rVV10", "program": "The DFT code, phono3py 4.13 and FourPhonon 1.3, with our own scripts for the force constants", "known_error": "In our test of r²SCAN+rVV10 near 300 K on 14 crystals of layers or chains, and none of molecules, it was typically a factor of 1.4 from the measured value, and mostly too high."}, "notes": ["The crystal is taken as perfectly ordered, and any mixing of its elements on one kind of site, as in a solid solution, would usually lower the conductivity, and greatly if their masses differ widely.", "The conductivity is a mean over directions, for the perfect lattice as it is at 0 K, whether or not that survives to this temperature.", "The force constants were fitted to the forces in 178 randomly displaced supercells, with Born charges found by perturbation theory with r²SCAN.", "Across weak bonds the value is the least sure: in three layered crystals, other random supercells moved it by 11 to 24%, and the ratio of the best direction to the worst by up to 37%.", "The strongest bonds set the cubic forces' share, which says little of a loosely held atom.", "The carriers' medians are weighted by the heat that each mode carries, and that of the free path needn't be the product of the other two. These medians follow whichever modes still carry the heat, so more scattering can raise them.", "The carriers' speed along a direction is only its part that way, and the figures that name no direction are of the mean.", "Branches are counted from the lowest at each wavevector.", "The phonons' mesh has 1,386 wavevectors, and a listed mode's share of the heat is that of all its equivalent wavevectors together. The modes nearest Γ also stand for the longer waves that the mesh misses, so their shares, and those of the lowest frequencies, depend on the mesh. The four-phonon rates are sampled at random, so the lifetime and share of a mode that is scattered mostly that way can be far off.", "Tunnelling between branches is in the conductivity, and is left out of the shares of the heat and of the medians.", "An element's sites are numbered in the order in which the structure lists them.", "Wavevectors q are in the reciprocal axes of the conventional cell.", "The values leave out spin–orbit coupling.", "The remaining notes are on the crystal's structure and ground state.", "In our tests on compounds of Rh, Ir, Pd, Pt or Au with oxygen or a halogen, the gap in r²SCAN+rVV10 was typically 30 to 50% narrower than HSE06's, which may itself be too wide.", "With spin–orbit coupling a gap in r²SCAN+rVV10 is usually too narrow, so it needn't be nearer the real one than the gap without."], "caution": "Some of these results are doubtful; see the notes after them.", "structure": {"cell": {"a": 8.936, "b": 5.595, "c": 4.811, "beta": 109.67}, "sites": [["Pt", "2a", 0, 0, 0], ["Sn", "2d", 0, 0.5, 0.5], ["F", "4i", 0.3107, 0, 0.595], ["F", "8j", 0.0948, 0.2462, 0.8111]], "relaxed_in": "r²SCAN+rVV10", "starting_structure": "a calculated one from the Alexandria database"}, "values": {"conductivity_W_per_m_K": 2.5, "conductivity_by_axis_W_per_m_K": {"a": 1.3, "b": 3.6, "c": 2.9}, "principal_conductivities_W_per_m_K": [0.88, 2.9, 3.6], "isotopically_pure_conductivity_W_per_m_K": 2.5, "conductivity_in_100_nm_grains_W_per_m_K": 2.1, "conductivity_by_axis_within_one_100_nm_grain_W_per_m_K": {"a": 1.0, "b": 3.1, "c": 2.4}, "frequency_below_which_heat_is_carried_in_100_nm_grains_cm-1": {"50%": 50, "90%": 201}, "percent_of_heat_by_the_lowest_three_branches_in_100_nm_grains": 69, "lattice_thermal_diffusivity_mm2_per_s": 1.0, "isochoric_heat_capacity_MJ_per_m3_K": 2.41, "heat_carriers": {"median_free_path_nm": 9.4, "median_speed_km_per_s": 2.0, "median_lifetime_ps": 4.4, "percent_of_heat_capacity_that_carries_half_the_heat": 2.3}, "heat_carriers_along_the_best_direction": {"median_speed_km_per_s": 1.9, "median_lifetime_ps": 4.2, "percent_of_heat_capacity_that_carries_half_the_heat": 1.2}, "heat_carriers_along_the_worst_direction": {"median_speed_km_per_s": 1.1, "median_lifetime_ps": 5.6, "percent_of_heat_capacity_that_carries_half_the_heat": 0.83}, "frequency_below_which_heat_is_carried_cm-1": {"50%": 41, "90%": 178}, "percent_of_heat_by_frequency_cm-1": {"0 to 50": 57, "50 to 100": 22, "100 to 150": 8, "150 to 200": 4, "200 to 250": 2, "250 to 300": 0, "300 to 350": 2, "over 350": 4}, "percent_of_heat_by_branch": {"1": 25, "2": 24, "3": 25, "4": 4, "5": 4, "6": 3, "7 to 24": 15}, "modes_that_carry_the_most_heat": [{"branch": 1, "at": "q = (1/7, 0, 0)", "equivalent_wavevectors": 2, "frequency_cm-1": 5, "speed_km_per_s": 2.5, "lifetime_ps": 140, "percent_of_heat": 3.5}, {"branch": 3, "at": "q = (0, 1/9, 0)", "equivalent_wavevectors": 2, "frequency_cm-1": 27, "speed_km_per_s": 4.1, "lifetime_ps": 35, "percent_of_heat": 2.9}, {"branch": 3, "at": "q = (1/7, 1/9, 0)", "equivalent_wavevectors": 4, "frequency_cm-1": 29, "speed_km_per_s": 4.0, "lifetime_ps": 23, "percent_of_heat": 2.9}, {"branch": 2, "at": "q = (1/7, 0, 0)", "equivalent_wavevectors": 2, "frequency_cm-1": 8, "speed_km_per_s": 1.9, "lifetime_ps": 93, "percent_of_heat": 1.3}, {"branch": 3, "at": "q = (0, 1/9, 1/11)", "equivalent_wavevectors": 4, "frequency_cm-1": 37, "speed_km_per_s": 4.2, "lifetime_ps": 8.7, "percent_of_heat": 1.2}, {"branch": 2, "at": "q = (1/7, 1/9, 0)", "equivalent_wavevectors": 4, "frequency_cm-1": 18, "speed_km_per_s": 2.5, "lifetime_ps": 20, "percent_of_heat": 1.0}, {"branch": 2, "at": "q = (0, 0, 1/11)", "equivalent_wavevectors": 2, "frequency_cm-1": 13, "speed_km_per_s": 2.6, "lifetime_ps": 28, "percent_of_heat": 0.9}, {"branch": 3, "at": "q = (0, 0, 1/11)", "equivalent_wavevectors": 2, "frequency_cm-1": 20, "speed_km_per_s": 3.0, "lifetime_ps": 22, "percent_of_heat": 0.9}], "heat_capacity_weighted_anharmonic_linewidth_percent_of_frequency": 4.6, "cubic_forces_at_classical_thermal_displacements_percent_of_harmonic": 19, "four_phonon_percent_of_heat_carrying_phonons_scattering": 23, "tunnelling_percent_of_conductivity": 10}, "ground_state": {"method": "r²SCAN+rVV10", "program": "dft", "energy_above_hull_meV_per_atom": 91, "magnetic_order": "none"}, "notes_on_the_results": {"notes": ["The direction of the lowest principal value lies 6° from the normal to b and c.", "The conductivity would be 33% higher without four-phonon scattering, and 5% lower in the relaxation-time approximation.", "Our own correction for the longest sound waves, which phono3py's mesh samples poorly, gives 8% of the conductivity.", "The grains' walls are taken to scatter every phonon. The conductivity in grains includes 0.26 W/(m K) of tunnelling, which was calculated again with the walls' scattering added to the modes' widths. The values by axis within one grain include tunnelling.", "Tunnelling isn't calculated again for the mean values without four-phonon scattering and with one isotope of each element, but is held at 0.26 W/(m K).", "By the fitted force constants, the lowest optical mode at Γ is 49 cm⁻¹, with 100% of its kinetic energy on F (94% on F2); and the lowest mode of the waves that double the cell, at the zone-boundary point q = (1, 0, 0), is 23 cm⁻¹, moving the atoms mostly along b, with 51% of its kinetic energy on Pt, 27% on Sn and 21% on F (18% on F2). Under 40 cm⁻¹ the fit can be off by tens of cm⁻¹, and can hide a weak instability. A mode can be low because its atoms are heavy, so these shares needn't show which atom is held most loosely.", "At 300 K its phonons are strongly damped. Heat then also shifts their frequencies, which is left out, and can change the value by a third or more.", "A separate calculation of its harmonic spectrum, by frozen waves, found no imaginary mode at its own wavevectors.", "The remaining notes are on the crystal's structure and ground state.", "The crystal's relaxation moved far from the starting structure.", "The crystal's relaxation began in space group P-1 with 8 atoms in the primitive cell, and ended within 0.03 Å of the higher symmetry of space group C2/m."]}, "run_times": {"this_property": ["Drawing of randomly displaced supercells: 1 s on 4 vCPUs (AMD EPYC).", "r²SCAN+rVV10 single point, 140 runs: from 3 s (24 atoms, 24 k-points) to 33 s (40 atoms, 36 k-points) on 16 vCPUs, summing to 23 min.", "r²SCAN+rVV10 single point, 42 runs: from 12 s (24 atoms, 12 k-points) to 24 s (32 atoms, 12 k-points) on 4 vCPUs, summing to 13 min.", "r²SCAN DFPT permittivity and Born charges with their ground state (8 atoms, 150 k-points, further k-points of its own for the field's response): 11 s on 16 vCPUs (AMD EPYC).", "phono3py and FourPhonon, phonon Boltzmann transport with three-phonon scattering and randomly sampled four-phonon processes, after a fit of force constants to given forces (8 atoms, 1,386 three-phonon q-points): 6.4 min on 16 vCPUs (AMD EPYC).", "Together these used 8.6 vCPU-hours."]}}